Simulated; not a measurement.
{"material": "amorphous SiO₂/largely crystalline HfO₂ with an oxide layer of 50% Ba and 50% Y, at 3.6×10¹⁴ cations/cm²", "family": "thinner and thicker dipole layers between amorphous silica and largely crystalline hafnia", "design": {"dopant": "Y", "codopant": "Ba", "share": 50, "cations": 4}, "added_cations_1e14_per_cm2": {"Ba": 1.81, "Y": 1.81}, "method": "Learned potentials made this structure. NEP89 quenched the two films, and PET-MAD relaxed them, and then, with every mass set to 25 u, melted the middle of the stack at 5000 K, held it at 3200 K for 4.5 ps, cooled it to 1400 K in 9 ps and then to 100 K, and relaxed it. r²SCAN at 500 eV (PAW, Γ point, dipole correction) then relaxed it for up to 12 steps, towards 0.12 eV/Å. Atoms tagged 0 stayed where the potentials put them, and those tagged 2 moved as one body. The undoped stacks' and crystalline oxides' values were calculated beforehand in the DFT code, with the same PAW files. A threshold shift is the vacuum step of a blank, which is the same stack with a layer of HfO₂, less this stack's. The blank's layer has as many cations as this one. What HSE06 adds to the blank is taken from a blank with eight. No cell was tested for whether bonds still join the silica to the hafnia.", "check_against_measurements": "At this dose the method failed its check. With La, Al and Y, mean shifts from the blank were 0.165 V off, where predicting no shift gives 0.166, though the three came out in the measured order. From the stack with no layer, which wasn't the check's zero, they were 0.05 V off. The measured values were interpolated or scaled from other doses, and the other elements and quantities are unchecked at this one. No measured shift was compared for Ba. Measured with Y alone, in other stacks: −0.14 V for 0.1 nm of its oxide, and −0.22 V for 0.7 nm (Zheng et al., IEEE Transactions on Electron Devices, 2022).", "limits": "There is no silicon channel, gate metal or fixed charge, and the layer was put at the interface by hand. The potentials have no explicit long-range electrostatics. PET-MAD's energies favour large dipoles more than r²SCAN's do, so it probably exaggerates differences between layers. The slab's free faces can set its gap. The melt's height is fixed by an assumed volume for each oxide, which the added thickness mostly repeats.", "note": "This is one small glass. Its step scatters from glass to glass by 0.6 to 1.2 V, depending on the layer, so only the mean of many is a prediction. A state's shares are as the DFT code divides it among the atoms, and another division would give other shares.", "zero_of_the_shifts": "The blank only adds HfO₂ to HfO₂, which should shift nothing, yet its vacuum step lies 0.21 ± 0.05 V from that of the stack with no layer, for an unknown cause. So the zero of these shifts is unsure by about that much, and those from the blank were mostly more negative than the measured ones.", "threshold_shift_of_all_cells_V": {"mean": -0.535, "standard_error": 0.074, "cells": 128, "mean_from_the_stack_with_no_layer": -0.322}, "r2SCAN": {"vacuum_step_hafnia_less_silica_eV": -2.517, "slab_gap_eV": 3.18, "highest_filled_state_shares": {"Si": 0.05, "O": 0.95, "Hf": 0.0, "Y": 0.0, "Ba": 0.0}, "lowest_empty_state_shares": {"Si": 0.0, "O": 0.46, "Hf": 0.53, "Y": 0.01, "Ba": 0.0}, "threshold_shift_V": 0.804, "largest_force_left_eV_per_angstrom": 0.106, "dopants": {"Ba": {"effective_coordination_number": 5.53, "oxygen_bond_angstrom": 2.724, "share_of_its_oxygens_on_Si": 0.58, "share_of_its_oxygens_on_Hf": 0.5}, "Y": {"effective_coordination_number": 5.06, "oxygen_bond_angstrom": 2.215, "share_of_its_oxygens_on_Si": 0.3, "share_of_its_oxygens_on_Hf": 0.8}}, "Si_O_Si_bridges": 46, "oxygens_on_one_Si": 5, "O_O_bonds": 0}, "structure_from_the_learned_potentials": {"cell_angstrom": [10.5, 10.5, 29.0], "elements": "Si O Si O O O O Si Si Si O Si Si O O O O O Si O O O Si Si O O Si O O Si Si O Si O O O O O Si O O Si O O O O O Si Si O O O O Si Si O O O O O O Si Si O O O O Si O Si O O O Hf Hf O Hf Hf O Hf Hf O O O O O O O O O Hf Hf Hf O O O O O O O Hf Hf Hf Hf O O O O Hf O O O Hf O O Hf O O O O O Hf O O O O O Hf O O O O Hf O Hf Hf Hf Hf O O O O O Hf Y Y O Ba O O O Ba O", "tags": "111110010000110110011101010101100001001110000101001011000001110010111011222111211211211111222111121211121212111112122212112122121112111112111221111111111", "positions_angstrom": [[6.167, 6.432, 10.008], [0.734, 5.41, 13.357], [1.512, 4.041, 10.812], [3.522, 1.57, 12.302], [7.027, 0.3, 9.872], [4.228, 0.771, 6.364], [3.615, 0.023, 8.719], [0.467, 6.566, 10.434], [8.544, 1.323, 6.48], [1.654, 8.799, 6.985], [7.317, 7.693, 6.462], [6.32, 3.353, 6.517], [7.257, 5.535, 12.952], [7.336, 3.02, 10.382], [10.498, 6.438, 8.906], [6.774, 5.997, 11.51], [10.233, 7.365, 11.655], [3.289, 8.769, 6.815], [4.272, 9.977, 7.334], [6.55, 8.138, 10.251], [9.424, 10.014, 13.497], [0.251, 7.514, 14.342], [1.027, 1.058, 6.196], [5.96, 3.263, 9.49], [3.034, 5.487, 8.381], [4.81, 2.285, 10.125], [7.544, 6.204, 7.104], [2.015, 7.034, 10.356], [8.376, 9.32, 8.345], [4.845, 1.374, 11.428], [7.437, 2.691, 11.946], [3.107, 3.1, 7.491], [0.102, 6.146, 7.326], [7.594, 2.522, 5.932], [7.888, 10.376, 6.065], [8.613, 1.661, 12.369], [9.104, 5.886, 6.797], [1.35, 9.315, 8.526], [1.97, 1.36, 11.903], [9.446, 10.472, 10.605], [0.254, 5.029, 10.938], [2.081, 4.222, 8.026], [1.308, 1.248, 7.801], [0.946, 4.78, 7.018], [2.177, 1.953, 5.418], [1.281, 2.837, 11.847], [8.712, 1.345, 8.125], [6.42, 9.591, 10.805], [7.343, 9.203, 7.065], [6.665, 4.953, 6.524], [6.038, 1.956, 12.413], [1.139, 9.95, 5.938], [7.393, 0.91, 16.739], [3.248, 6.034, 9.924], [8.544, 0.18, 9.249], [5.803, 9.532, 7.456], [6.145, 2.661, 7.995], [0.892, 7.412, 6.676], [7.179, 6.339, 8.683], [7.768, 3.962, 12.871], [1.404, 3.496, 9.3], [8.796, 0.026, 12.146], [2.012, 0.276, 8.913], [4.918, 3.121, 5.68], [2.96, 4.761, 10.943], [10.025, 1.533, 5.836], [1.797, 0.68, 10.45], [10.166, 6.61, 13.142], [5.575, 4.785, 9.637], [3.613, 2.255, 6.19], [4.566, 6.897, 10.091], [7.337, 9.773, 12.174], [2.047, 9.661, 21.734], [9.053, 7.989, 22.864], [0.314, 5.553, 21.255], [8.85, 7.378, 17.236], [9.055, 2.625, 20.646], [7.276, 6.233, 17.342], [9.062, 4.563, 21.761], [3.842, 4.708, 17.97], [5.284, 8.195, 19.135], [7.304, 6.744, 22.992], [6.161, 5.604, 14.154], [7.185, 1.192, 20.544], [5.551, 1.597, 22.438], [0.704, 4.994, 15.955], [7.532, 9.018, 19.245], [1.332, 10.12, 16.417], [5.294, 10.216, 18.78], [7.34, 3.687, 20.227], [3.794, 0.262, 22.271], [7.295, 0.261, 22.282], [5.55, 7.998, 22.857], [2.193, 1.714, 18.71], [3.875, 3.76, 19.974], [0.383, 8.864, 18.972], [3.862, 3.011, 16.901], [3.806, 9.184, 23.574], [1.739, 7.323, 16.897], [9.054, 1.593, 22.454], [0.113, 4.302, 17.655], [7.105, 2.961, 17.026], [4.034, 1.303, 18.02], [3.814, 5.556, 21.254], [3.938, 6.373, 19.313], [2.053, 1.597, 22.436], [3.184, 4.687, 14.12], [2.042, 7.09, 21.057], [2.94, 8.984, 16.52], [3.902, 1.317, 20.48], [3.315, 8.696, 18.565], [5.861, 2.223, 18.556], [2.048, 2.572, 20.609], [5.564, 4.57, 21.751], [1.946, 5.019, 18.376], [0.293, 0.259, 22.281], [5.544, 7.09, 21.051], [3.803, 6.742, 22.995], [6.22, 2.878, 15.279], [0.299, 9.179, 23.582], [7.358, 6.272, 19.28], [7.191, 0.378, 18.66], [7.293, 9.182, 23.582], [0.162, 2.516, 16.923], [2.063, 4.567, 21.752], [0.304, 6.738, 23.001], [8.851, 1.695, 18.781], [7.319, 5.554, 21.254], [0.26, 3.651, 19.999], [8.523, 4.429, 17.17], [3.737, 5.773, 16.275], [5.552, 9.662, 21.722], [4.819, 4.458, 15.112], [0.015, 6.19, 19.275], [1.976, 6.173, 14.966], [9.203, 7.843, 19.118], [5.592, 2.704, 20.723], [2.05, 7.993, 22.862], [4.126, 0.142, 16.409], [5.888, 4.676, 17.177], [0.342, 1.187, 20.484], [9.056, 7.086, 21.056], [9.047, 9.657, 21.736], [1.853, 7.213, 18.848], [0.364, 0.711, 18.164], [0.802, 9.54, 14.361], [8.608, 6.282, 13.45], [10.499, 3.108, 14.213], [5.798, 7.616, 17.36], [1.296, 0.695, 13.153], [4.998, 10.259, 11.28], [6.1, 0.289, 14.622], [2.803, 8.227, 14.701]]}, "structure_after_r2SCAN": {"cell_angstrom": [10.5, 10.5, 29.0], "elements": "Si O Si O O O O Si Si Si O Si Si O O O O O Si O O O Si Si O O Si O O Si Si O Si O O O O O Si O O Si O O O O O Si Si O O O O Si Si O O O O O O Si Si O O O O Si O Si O O O Hf Hf O Hf Hf O Hf Hf O O O O O O O O O Hf Hf Hf O O O O O O O Hf Hf Hf Hf O O O O Hf O O O Hf O O Hf O O O O O Hf O O O O O Hf O O O O Hf O Hf Hf Hf Hf O O O O O Hf Y Y O Ba O O O Ba O", "tags": "111110010000110110011101010101100001001110000101001011000001110010111011222111211211211111222111121211121212111112122212112122121112111112111221111111111", "positions_angstrom": [[6.175, 6.414, 10.01], [0.648, 5.356, 13.396], [1.536, 4.046, 10.81], [3.573, 1.577, 12.296], [7.035, 0.282, 9.889], [4.228, 0.771, 6.364], [3.615, 0.023, 8.719], [0.463, 6.565, 10.437], [8.544, 1.323, 6.48], [1.654, 8.799, 6.985], [7.317, 7.693, 6.462], [6.32, 3.353, 6.517], [7.232, 5.502, 12.962], [7.376, 3.003, 10.387], [10.498, 6.438, 8.906], [6.753, 5.969, 11.525], [10.227, 7.34, 11.682], [3.289, 8.769, 6.815], [4.272, 9.977, 7.334], [6.575, 8.113, 10.292], [9.506, 9.99, 13.466], [0.227, 7.476, 14.372], [1.027, 1.058, 6.196], [5.995, 3.25, 9.496], [3.034, 5.487, 8.381], [4.856, 2.26, 10.129], [7.544, 6.204, 7.104], [2.011, 7.043, 10.363], [8.376, 9.32, 8.345], [4.897, 1.353, 11.43], [7.484, 2.676, 11.951], [3.107, 3.1, 7.491], [0.102, 6.146, 7.326], [7.594, 2.522, 5.932], [7.888, 10.376, 6.065], [8.664, 1.648, 12.378], [9.104, 5.886, 6.797], [1.35, 9.315, 8.526], [2.021, 1.372, 11.897], [9.468, 10.474, 10.589], [0.277, 5.027, 10.943], [2.081, 4.222, 8.026], [1.308, 1.248, 7.801], [0.946, 4.78, 7.018], [2.177, 1.953, 5.418], [1.33, 2.844, 11.85], [8.712, 1.345, 8.125], [6.452, 9.567, 10.829], [7.343, 9.203, 7.065], [6.665, 4.953, 6.524], [6.092, 1.93, 12.416], [1.139, 9.95, 5.938], [7.373, 0.804, 16.732], [3.248, 6.049, 9.914], [8.544, 0.18, 9.249], [5.803, 9.532, 7.456], [6.145, 2.661, 7.995], [0.892, 7.412, 6.676], [7.179, 6.339, 8.683], [7.802, 3.951, 12.877], [1.42, 3.495, 9.305], [8.848, 0.016, 12.134], [2.012, 0.276, 8.913], [4.918, 3.121, 5.68], [2.976, 4.781, 10.942], [10.025, 1.533, 5.836], [1.814, 0.68, 10.457], [10.112, 6.586, 13.168], [5.598, 4.766, 9.652], [3.613, 2.255, 6.19], [4.577, 6.895, 10.062], [7.389, 9.764, 12.186], [2.031, 9.547, 21.736], [9.037, 7.875, 22.866], [0.298, 5.439, 21.258], [8.817, 7.263, 17.244], [9.039, 2.504, 20.649], [7.251, 6.108, 17.34], [9.046, 4.449, 21.763], [3.816, 4.603, 17.97], [5.277, 8.084, 19.14], [7.287, 6.63, 22.994], [6.105, 5.513, 14.145], [7.169, 1.077, 20.551], [5.535, 1.483, 22.44], [0.659, 4.927, 15.997], [7.519, 8.919, 19.26], [1.347, 10.022, 16.394], [5.283, 10.104, 18.8], [7.321, 3.573, 20.24], [3.778, 0.148, 22.273], [7.279, 0.147, 22.284], [5.534, 7.884, 22.859], [2.179, 1.579, 18.719], [3.86, 3.645, 19.975], [0.358, 8.748, 18.976], [3.839, 2.894, 16.914], [3.789, 9.07, 23.576], [1.726, 7.232, 16.905], [9.037, 1.479, 22.456], [0.078, 4.216, 17.676], [7.068, 2.849, 16.998], [4.02, 1.181, 18.023], [3.797, 5.442, 21.256], [3.939, 6.255, 19.318], [2.036, 1.483, 22.438], [3.088, 4.547, 14.15], [2.026, 6.976, 21.059], [2.947, 8.87, 16.523], [3.884, 1.203, 20.495], [3.299, 8.585, 18.58], [5.85, 2.104, 18.555], [2.031, 2.453, 20.61], [5.548, 4.456, 21.753], [1.927, 4.934, 18.397], [0.276, 0.145, 22.283], [5.528, 6.976, 21.054], [3.787, 6.628, 22.997], [6.172, 2.773, 15.266], [0.283, 9.065, 23.584], [7.331, 6.164, 19.283], [7.174, 0.279, 18.657], [7.276, 9.068, 23.585], [0.157, 2.431, 16.949], [2.046, 4.453, 21.755], [0.288, 6.624, 23.003], [8.838, 1.582, 18.791], [7.302, 5.44, 21.256], [0.247, 3.54, 20.007], [8.486, 4.317, 17.194], [3.702, 5.662, 16.272], [5.536, 9.548, 21.724], [4.759, 4.352, 15.093], [-0.023, 6.072, 19.278], [1.922, 6.097, 14.975], [9.177, 7.731, 19.116], [5.575, 2.589, 20.727], [2.033, 7.879, 22.865], [4.141, 0.018, 16.424], [5.855, 4.561, 17.173], [0.325, 1.075, 20.49], [9.04, 6.972, 21.058], [9.031, 9.543, 21.739], [1.831, 7.109, 18.842], [0.35, 0.604, 18.146], [0.888, 9.481, 14.29], [8.542, 6.312, 13.482], [10.598, 2.998, 14.235], [5.777, 7.501, 17.373], [1.372, 0.706, 13.166], [5.035, 10.232, 11.328], [6.099, 0.185, 14.575], [2.816, 8.121, 14.707]]}, "run_times": ["melt and quench of 2 cells with the learned potential PET-MAD, 64 runs (153 atoms): 1,870 to 5,090 s each on 4 vCPUs (AMD EPYC, Intel Xeon).", "r²SCAN relaxation, 128 runs (153 atoms): 103 to 1,250 s each on 16 vCPUs (AMD EPYC, Intel Xeon).", "HSE06 single point, 4 runs (153 atoms): 381 to 768 s each on 16 vCPUs (AMD EPYC, Intel Xeon)."]}